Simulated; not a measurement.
{"formula": "C11H21N3", "space_group": "Cc", "property": "orbital make-up of the electronic states", "method": {"name": "r²SCAN+rVV10, with Löwdin's projections of the states", "program": "our DFT code", "known_error": "In our tests on 61 crystals, our DFT code and VASP agreed within 0.05 eV on a centre and 1 point on a share nine times in ten, but another choice of orbitals often changes a share by 10 to 60% of itself, and typically moves a centre by 0.1 eV, or by 0.3 for an early metal's d and 0.7 for a metal's p."}, "notes": ["Our DFT code projects the states on free atoms' orbitals, made orthogonal by Löwdin's method, and our own script averages over energy, so counts and shares are approximate.", "A shell's centre is the mean energy of the middle 80% of its filled states, over all its element's atoms, and its marks are the means around their 10% and 90% points. Its count includes its share of the bonds, so a formally empty shell has one too.", "Energies are from the valence-band top, and states are counted down to −12 eV. A shell may have gaps between its marks, so its centre is a mean and needn't be a level. Weight in a distant band can pull a mark far out, and the centre too.", "The shares of the highest filled and the lowest empty state are means over any states that are degenerate with them. Those within 0.3 eV can differ, since a flatter band nearby can outweigh that state.", "The remaining notes are on the crystal's structure and ground state.", "In a crystal of molecules, the gap in r²SCAN+rVV10 was typically 35 to 45% narrower than by G₀W₀ in our tests."], "caution": "Some of these results are doubtful; see the notes after them.", "structure": {"cell": {"a": 7.376, "b": 16.506, "c": 8.994, "beta": 92.91}, "sites": [["C", "4a", 0, -0.0004, 0], ["C", "4a", 0.0605, 0.4867, 0.6511], ["C", "4a", 0.1097, 0.3438, 0.8987], ["C", "4a", 0.1075, 0.2249, 0.5244], ["C", "4a", 0.1541, 0.1368, 0.2126], ["C", "4a", 0.1891, 0.0367, 1.004], ["C", "4a", 0.2073, 0.0982, 0.8791], ["C", "4a", 0.2058, 0.3167, 0.3169], ["C", "4a", 0.248, 0.2409, 0.4091], ["C", "4a", 0.4272, 0.073, 0.2021], ["C", "4a", 0.4471, 0.1316, 0.3066], ["H", "4a", 0.0204, 0.4512, 0.1765], ["H", "4a", 0.0765, 0.4838, 0.5308], ["H", "4a", 0.0906, 0.3494, 1.018], ["H", "4a", 0.0952, 0.2786, 0.5942], ["H", "4a", 0.0753, 0.3125, 0.2547], ["H", "4a", 0.1064, 0.146, 0.8891], ["H", "4a", 0.1465, 0.2806, 0.8786], ["H", "4a", 0.1494, 0.1739, 0.5952], ["H", "4a", 0.1932, 0.4751, 0.7057], ["H", "4a", 0.1853, 0.0685, 0.7715], ["H", "4a", 0.225, 0.3812, 0.8711], ["H", "4a", 0.202, 0.3689, 0.3913], ["H", "4a", 0.2863, 0.0122, 0.4888], ["H", "4a", 0.3105, 0.3274, 0.2374], ["H", "4a", 0.3425, 0.1254, 0.885], ["H", "4a", 0.3767, 0.2523, 0.4708], ["H", "4a", 0.3981, 0.4532, 0.5067], ["H", "4a", 0.4476, 0.2969, 0.7407], ["H", "4a", 0.4736, 0.2889, 0.9735], ["H", "4a", 0.4841, 0.4576, 0.0923], ["H", "4a", 0.4786, 0.4659, 0.8959], ["N", "4a", 0.2454, 0.0738, 0.1474], ["N", "4a", 0.2784, 0.1701, 0.3159], ["N", "4a", 0.4864, 0.3438, 0.677]], "relaxed_in": "r²SCAN+rVV10", "starting_structure": "a measured one from the Crystallography Open Database"}, "values": {"filled_shells": {"C 2p": {"electrons_per_atom": 2.8, "centre_eV": -6.1, "lower_mark_eV": -8.9, "upper_mark_eV": -3.7}, "H 1s": {"electrons_per_atom": 0.6, "centre_eV": -6.04, "lower_mark_eV": -9.1, "upper_mark_eV": -4.2}, "N 2p": {"electrons_per_atom": 3.4, "centre_eV": -5.08, "lower_mark_eV": -10.1, "upper_mark_eV": -1.1}}, "shares_within_0.3_eV_of_the_valence_band_top_percent": {"N 2p": 54, "C 2p": 38, "H 1s": 5, "the rest": 2}, "shares_within_0.3_eV_of_the_conduction_band_bottom_percent": {"H 1s": 39, "C 2p": 17, "N 2p": 3, "the rest": 40}, "shares_of_the_highest_filled_state_percent": {"N 2p": 53, "C 2p": 40, "H 1s": 5, "the rest": 2}, "shares_of_the_lowest_empty_state_percent": {"H 1s": 45, "C 2p": 11, "N 2p": 1, "the rest": 43}}, "ground_state": {"method": "r²SCAN+rVV10", "program": "our DFT code", "energy_above_hull_meV_per_atom": 101, "magnetic_order": "none"}, "notes_on_the_results": {"notes": ["What a shell has below the lowest energy that is counted, as in the 2s bands of N, O and F, is left out, so its count can be short. That limit may run through a band here, so the marks and centres of N 2p may depend on it.", "The rest of the states lies in shells that aren't named, such as most elements' outer s, or in no orbital, as between the atoms. At the conduction-band bottom it is so large that the named shells are a poor description.", "The remaining notes are on the crystal's structure and ground state.", "Its volume ends 7% smaller than in the measured structure from which it began. The calculation leaves out thermal and zero-point expansion."]}, "run_times": {"this_property": ["Our DFT code, r²SCAN+rVV10 single point with density of states (70 atoms, 48 k-points, 567-point k-mesh for the density of states): 2.2 min on 16 vCPUs (AMD EPYC)."]}}